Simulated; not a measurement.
{"series": "Ions by the loss of Cp from FeCp(CO)X, in the gas", "what_changes": "the ligand X", "about": "These values are gathered from the members' own records, and the series may have further members that aren't given here. A pair of members is compared in the methods that have both. The methods disagree on it if two put it in opposite orders, each by more than any stated margin, and it's otherwise too close to tell if one is within that margin. Signs are counted likewise. A percentage is null where the mean size is within the margin. Agreement between methods doesn't show that they're right.", "quantities": [{"quantity": "the threshold at 0 K of dissociative attachment, with the electron on what is lost, in eV", "methods_and_checks": ["A threshold is the least energy that an electron has to bring for the parts at rest, with no barrier or resonance calculated, and a negative one means that the step gives out energy. Single points in PySCF, in a triple-zeta basis with diffuse functions (quadruple zeta for CCSD(T)), on ωB97X-D3(BJ) structures, with a shared spin–orbit shift and, unless the value is vertical, zero-point energy. A member may never have been made. Each ion has the lowest form that any start reached. Other isomers weren't searched for, and may lie lower. Thresholds of attachment aren't checked against measurements."], "members": [{"member": "e⁻ + FeCpH(CO) → FeH(CO) + Cp⁻ (X = H)", "note": "ωB97M-V is 0.38 eV from CCSD(T) for this value, so the main value is unsure. In the reference determinant of B2GP-PLYP-D3(BJ), FeH(CO) is a mixture of spins (⟨S²⟩ is 4.07, against 3.75 for a pure quartet), which makes B2GP-PLYP-D3(BJ) less sure.", "ωB97M-V": 1.35, "PBE0-D3(BJ)": 1.24, "r²SCAN-D4": 1.62, "B2GP-PLYP-D3(BJ)": 1.27, "CCSD(T)": 1.73}, {"member": "e⁻ + FeCpMe(CO) → FeMe(CO) + Cp⁻ (X = Me)", "note": "In the reference determinant of B2GP-PLYP-D3(BJ), FeMe(CO) is a mixture of spins (⟨S²⟩ is 4.11, against 3.75 for a pure quartet), which makes B2GP-PLYP-D3(BJ) less sure.", "ωB97M-V": 1.22, "PBE0-D3(BJ)": 1.11, "r²SCAN-D4": 1.5, "B2GP-PLYP-D3(BJ)": 1.12}, {"member": "e⁻ + FeCpEt(CO) → FeEt(CO) + Cp⁻ (X = Et)", "note": "FeCpEt(CO) has 1 further Fe–C contact at a bonding distance (2.14 Å) and 1 further Fe–H contact at a bonding distance (1.66 Å). The methods disagree on the spin of FeCpEt(CO): the triplet is lower in PBE0-D3(BJ), by up to 0.03 eV. The relaxed FeCpEt(CO) is taken as the singlet in every method. In the reference determinant of B2GP-PLYP-D3(BJ), FeEt(CO) is a mixture of spins (⟨S²⟩ is 4.11, against 3.75 for a pure quartet), which makes B2GP-PLYP-D3(BJ) less sure.", "ωB97M-V": 1.35, "PBE0-D3(BJ)": 1.15, "r²SCAN-D4": 1.88, "B2GP-PLYP-D3(BJ)": 1.77}, {"member": "e⁻ + FeCp(SiH3)(CO) → Fe(SiH3)(CO) + Cp⁻ (X = SiH3, silyl)", "note": "In the reference determinant of B2GP-PLYP-D3(BJ), FeCp(SiH3)(CO) is a mixture of spins (⟨S²⟩ is 2.20, against 2.00 for a pure triplet), which makes B2GP-PLYP-D3(BJ) less sure.", "ωB97M-V": 1.34, "PBE0-D3(BJ)": 1.31, "r²SCAN-D4": 1.79, "B2GP-PLYP-D3(BJ)": 1.52}, {"member": "e⁻ + FeCpCl(CO) → FeCl(CO) + Cp⁻ (X = Cl)", "note": "The quintet of FeCpCl(CO) lies too close to its triplet to be sure of its spin. In the reference determinant of B2GP-PLYP-D3(BJ), FeCl(CO) is a mixture of spins (⟨S²⟩ is 4.22, against 3.75 for a pure quartet), which makes B2GP-PLYP-D3(BJ) less sure.", "ωB97M-V": 0.8, "PBE0-D3(BJ)": 0.64, "r²SCAN-D4": 0.96, "B2GP-PLYP-D3(BJ)": 0.94}], "agreement": {"margin": 0.05, "all methods": {"on_each_member's_sign": {"agree": 5, "disagree": 0}, "on_each_pair's_order": {"agree": 6, "disagree": 2, "too_close_to_tell": 2}}, "PBE0-D3(BJ) against ωB97M-V": {"on_each_member's_sign": {"agree": 5, "disagree": 0}, "on_each_pair's_order": {"agree": 6, "disagree": 0, "too_close_to_tell": 4}, "mean_difference": -0.122, "mean_absolute_difference_as_percent_of_the_mean_size": 10.1, "mean_absolute_difference_in_changes_between_members_as_percent_of_their_mean_size": 31.7}, "r²SCAN-D4 against ωB97M-V": {"on_each_member's_sign": {"agree": 5, "disagree": 0}, "on_each_pair's_order": {"agree": 7, "disagree": 0, "too_close_to_tell": 3}, "mean_difference": 0.338, "mean_absolute_difference_as_percent_of_the_mean_size": 27.9, "mean_absolute_difference_in_changes_between_members_as_percent_of_their_mean_size": 74.8}, "B2GP-PLYP-D3(BJ) against ωB97M-V": {"on_each_member's_sign": {"agree": 5, "disagree": 0}, "on_each_pair's_order": {"agree": 7, "disagree": 0, "too_close_to_tell": 3}, "mean_difference": 0.112, "mean_absolute_difference_as_percent_of_the_mean_size": 15.2, "mean_absolute_difference_in_changes_between_members_as_percent_of_their_mean_size": 105.7}}}, {"quantity": "the threshold at 0 K of dissociative ionisation, in eV", "methods_and_checks": ["A threshold is the least energy that an electron has to bring for the parts at rest, with no barrier or resonance calculated, and a negative one means that the step gives out energy. Single points in PySCF, in a triple-zeta basis with diffuse functions (quadruple zeta for CCSD(T)), on ωB97X-D3(BJ) structures, with a shared spin–orbit shift and, unless the value is vertical, zero-point energy. A member may never have been made. Each ion has the lowest form that any start reached. Other isomers weren't searched for, and may lie lower. The check that follows covers only the members that are marked as within it. On 16 measured thresholds of dissociative ionisation (of halomethanes, three hydrides and three carbonyls), ωB97M-V is off by a mean of 0.25 eV (2.1%), which passes the limit of 3% that was set beforehand, as do its trends."], "members": [{"member": "e⁻ + FeCpH(CO) → FeH(CO)⁺ + Cp + 2 e⁻ (X = H)", "note": "ωB97M-V is 0.55 eV from CCSD(T) for this value, so the main value is unsure. CCSD(T) is unsure, since its triples move it by 1.14 eV for this value.", "ωB97M-V": 10.78, "PBE0-D3(BJ)": 10.86, "r²SCAN-D4": 11.63, "B2GP-PLYP-D3(BJ)": 11.11, "CCSD(T)": 11.33}, {"member": "e⁻ + FeCpMe(CO) → FeMe(CO)⁺ + Cp + 2 e⁻ (X = Me)", "ωB97M-V": 10.23, "PBE0-D3(BJ)": 10.24, "r²SCAN-D4": 10.92, "B2GP-PLYP-D3(BJ)": 10.55}, {"member": "e⁻ + FeCpEt(CO) → FeEt(CO)⁺ (rearranged) + Cp + 2 e⁻ (X = Et)", "note": "FeCpEt(CO) has 1 further Fe–C contact at a bonding distance (2.14 Å) and 1 further Fe–H contact at a bonding distance (1.66 Å). FeEt(CO)⁺ has 1 new Fe–H contact at a bonding distance (1.79 Å). So this value isn't comparable with an intact ion's. The methods disagree on the spin of FeCpEt(CO): the triplet is lower in PBE0-D3(BJ), by up to 0.03 eV. The relaxed FeCpEt(CO) is taken as the singlet in every method. The quintet of FeEt(CO)⁺ lies too close to its triplet to be sure of its spin. Its own record has more doubts.", "ωB97M-V": 10.1, "PBE0-D3(BJ)": 10.0, "r²SCAN-D4": 10.6, "B2GP-PLYP-D3(BJ)": 10.89}, {"member": "e⁻ + FeCp(SiH3)(CO) → Fe(SiH3)(CO)⁺ (rearranged) + Cp + 2 e⁻ (X = SiH3, silyl)", "note": "Fe(SiH3)(CO)⁺ has 1 new Fe–H contact at a bonding distance (1.72 Å). So this value isn't comparable with an intact ion's. In the reference determinant of B2GP-PLYP-D3(BJ), FeCp(SiH3)(CO) is a mixture of spins (⟨S²⟩ is 2.20, against 2.00 for a pure triplet), which makes B2GP-PLYP-D3(BJ) less sure. The quintet of Fe(SiH3)(CO)⁺ lies too close to its triplet to be sure of its spin. Its own record has more doubts.", "ωB97M-V": 10.7, "PBE0-D3(BJ)": 10.76, "r²SCAN-D4": 11.15, "B2GP-PLYP-D3(BJ)": 11.13}, {"member": "e⁻ + FeCpCl(CO) → FeCl(CO)⁺ + Cp + 2 e⁻ (X = Cl)", "note": "The quintet of FeCpCl(CO) lies too close to its triplet to be sure of its spin.", "ωB97M-V": 10.6, "PBE0-D3(BJ)": 10.58, "r²SCAN-D4": 11.23, "B2GP-PLYP-D3(BJ)": 10.63}], "agreement": {"margin": 0.05, "all methods": {"on_each_member's_sign": {"agree": 5, "disagree": 0}, "on_each_pair's_order": {"agree": 6, "disagree": 3, "too_close_to_tell": 1}}, "PBE0-D3(BJ) against ωB97M-V": {"on_each_member's_sign": {"agree": 5, "disagree": 0}, "on_each_pair's_order": {"agree": 10, "disagree": 0}, "mean_difference": 0.006, "mean_absolute_difference_as_percent_of_the_mean_size": 0.5, "mean_absolute_difference_in_changes_between_members_as_percent_of_their_mean_size": 24.0}, "r²SCAN-D4 against ωB97M-V": {"on_each_member's_sign": {"agree": 5, "disagree": 0}, "on_each_pair's_order": {"agree": 9, "disagree": 1}, "mean_difference": 0.624, "mean_absolute_difference_as_percent_of_the_mean_size": 6.0, "mean_absolute_difference_in_changes_between_members_as_percent_of_their_mean_size": 54.1}, "B2GP-PLYP-D3(BJ) against ωB97M-V": {"on_each_member's_sign": {"agree": 5, "disagree": 0}, "on_each_pair's_order": {"agree": 7, "disagree": 2, "too_close_to_tell": 1}, "mean_difference": 0.38, "mean_absolute_difference_as_percent_of_the_mean_size": 3.6, "mean_absolute_difference_in_changes_between_members_as_percent_of_their_mean_size": 89.1}}}, {"quantity": "the threshold at 0 K of dissociative attachment, with the electron on what remains, in eV", "methods_and_checks": ["A threshold is the least energy that an electron has to bring for the parts at rest, with no barrier or resonance calculated, and a negative one means that the step gives out energy. Single points in PySCF, in a triple-zeta basis with diffuse functions (quadruple zeta for CCSD(T)), on ωB97X-D3(BJ) structures, with a shared spin–orbit shift and, unless the value is vertical, zero-point energy. A member may never have been made. Each ion has the lowest form that any start reached. Other isomers weren't searched for, and may lie lower. Thresholds of attachment aren't checked against measurements."], "members": [{"member": "e⁻ + FeCpH(CO) → FeH(CO)⁻ + Cp (X = H)", "note": "In ωB97M-V, FeH(CO)⁻ is a mixture of spins (⟨S²⟩ is 2.57, against 2.00 for a pure triplet), and no energy is corrected for that.", "ωB97M-V": 2.29, "PBE0-D3(BJ)": 2.17, "r²SCAN-D4": 2.41, "B2GP-PLYP-D3(BJ)": 2.88, "CCSD(T)": 2.48}, {"member": "e⁻ + FeCpMe(CO) → FeMe(CO)⁻ + Cp (X = Me)", "note": "In ωB97M-V, FeMe(CO)⁻ is a mixture of spins (⟨S²⟩ is 2.58, against 2.00 for a pure triplet), and no energy is corrected for that.", "ωB97M-V": 2.11, "PBE0-D3(BJ)": 1.99, "r²SCAN-D4": 2.22, "B2GP-PLYP-D3(BJ)": 2.62}, {"member": "e⁻ + FeCpEt(CO) → FeEt(CO)⁻ + Cp (X = Et)", "note": "FeCpEt(CO) has 1 further Fe–C contact at a bonding distance (2.14 Å) and 1 further Fe–H contact at a bonding distance (1.66 Å). The methods disagree on the spin of FeCpEt(CO): the triplet is lower in PBE0-D3(BJ), by up to 0.03 eV. The relaxed FeCpEt(CO) is taken as the singlet in every method. The double hybrid lies 0.70 eV outside the other functionals' range for this value. Either side may be wrong, as where one determinant describes a species badly. Its own record has more doubts.", "ωB97M-V": 2.22, "PBE0-D3(BJ)": 2.04, "r²SCAN-D4": 2.58, "B2GP-PLYP-D3(BJ)": 3.28}, {"member": "e⁻ + FeCp(SiH3)(CO) → Fe(SiH3)(CO)⁻ + Cp (X = SiH3, silyl)", "note": "The double hybrid lies 0.63 eV outside the other functionals' range for this value. Either side may be wrong, as where one determinant describes a species badly. In the reference determinant of B2GP-PLYP-D3(BJ), FeCp(SiH3)(CO) is a mixture of spins (⟨S²⟩ is 2.20, against 2.00 for a pure triplet), which makes B2GP-PLYP-D3(BJ) less sure. Its own record has more doubts.", "ωB97M-V": 1.96, "PBE0-D3(BJ)": 1.89, "r²SCAN-D4": 2.11, "B2GP-PLYP-D3(BJ)": 2.75}, {"member": "e⁻ + FeCpCl(CO) → FeCl(CO)⁻ + Cp (X = Cl)", "note": "The quintet of FeCpCl(CO) lies too close to its triplet to be sure of its spin. In ωB97M-V, FeCl(CO)⁻ is a mixture of spins (⟨S²⟩ is 2.46, against 2.00 for a pure triplet), and no energy is corrected for that.", "ωB97M-V": 1.17, "PBE0-D3(BJ)": 1.01, "r²SCAN-D4": 1.19, "B2GP-PLYP-D3(BJ)": 1.29}], "agreement": {"margin": 0.05, "all methods": {"on_each_member's_sign": {"agree": 5, "disagree": 0}, "on_each_pair's_order": {"agree": 7, "disagree": 2, "too_close_to_tell": 1}}, "PBE0-D3(BJ) against ωB97M-V": {"on_each_member's_sign": {"agree": 5, "disagree": 0}, "on_each_pair's_order": {"agree": 9, "disagree": 0, "too_close_to_tell": 1}, "mean_difference": -0.13, "mean_absolute_difference_as_percent_of_the_mean_size": 6.7, "mean_absolute_difference_in_changes_between_members_as_percent_of_their_mean_size": 10.4}, "r²SCAN-D4 against ωB97M-V": {"on_each_member's_sign": {"agree": 5, "disagree": 0}, "on_each_pair's_order": {"agree": 9, "disagree": 1}, "mean_difference": 0.152, "mean_absolute_difference_as_percent_of_the_mean_size": 7.8, "mean_absolute_difference_in_changes_between_members_as_percent_of_their_mean_size": 28.8}, "B2GP-PLYP-D3(BJ) against ωB97M-V": {"on_each_member's_sign": {"agree": 5, "disagree": 0}, "on_each_pair's_order": {"agree": 8, "disagree": 2}, "mean_difference": 0.614, "mean_absolute_difference_as_percent_of_the_mean_size": 31.5, "mean_absolute_difference_in_changes_between_members_as_percent_of_their_mean_size": 86.4}}}]}